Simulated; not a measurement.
{"material": "amorphous SiO₂/largely crystalline HfO₂ with an oxide layer of 50% Ga and 50% Lu", "family": "dipole layers between amorphous silica and largely crystalline hafnia", "design": {"dopant": "Ga", "codopant": "Lu", "share": 50}, "added_cations_1e14_per_cm2": {"Ga": 3.63, "Lu": 3.63}, "method": "Learned potentials made this structure. NEP89 quenched the two films, and PET-MAD relaxed them, and then, with every mass set to 25 u, melted the middle of the stack at 5000 K, held it at 3200 K for 4.5 ps, cooled it to 1400 K in 9 ps and then to 100 K, and relaxed it. r²SCAN at 500 eV (PAW, Γ point, dipole correction) then relaxed it for up to 12 steps, towards 0.12 eV/Å. Atoms tagged 0 stayed where the potentials put them, and those tagged 2 moved as one body. The undoped stacks' and crystalline oxides' values were calculated beforehand in the DFT code, with the same PAW files. A threshold shift is the vacuum step of a blank, which is the same stack with a layer of HfO₂, less this stack's.", "check_against_measurements": "This method missed its check: for six elements, differences between mean shifts were 0.32 V off, where 0.25 was allowed and predicting no change gives 0.44. That supports a large change's direction, and not its size. The other quantities are unchecked. No measured shift was compared for Ga. No measured shift was compared for Lu.", "limits": "There is no silicon channel, gate metal or fixed charge, and the layer was put at the interface by hand. The potentials have no explicit long-range electrostatics. PET-MAD's energies favour large dipoles more than r²SCAN's do, so it probably exaggerates differences between layers. The slab's free faces can set its gap. The melt's height is fixed by an assumed volume for each oxide, which the added thickness mostly repeats.", "note": "This is one small glass. Its step scatters from glass to glass by 0.6 to 1.2 V, depending on the layer, so only the mean of many is a prediction. A state's shares are as the DFT code divides it among the atoms, and another division would give other shares.", "zero_of_the_shifts": "The blank only adds HfO₂ to HfO₂, which should shift nothing, yet its vacuum step lies 0.26 ± 0.05 V from that of the stack with no layer, for an unknown cause. So the zero of these shifts is unsure by about that much, and those from the blank were mostly more negative than the measured ones.", "threshold_shift_of_all_cells_V": {"mean": 0.022, "standard_error": 0.071, "cells": 127, "mean_from_the_stack_with_no_layer": 0.288}, "r2SCAN": {"vacuum_step_hafnia_less_silica_eV": -0.949, "slab_gap_eV": 3.883, "highest_filled_state_shares": {"O": 0.95, "Si": 0.0, "Hf": 0.05, "Ga": 0.0, "Lu": 0.0}, "lowest_empty_state_shares": {"O": 0.59, "Si": 0.04, "Hf": 0.07, "Ga": 0.16, "Lu": 0.13}, "threshold_shift_V": -0.876, "largest_force_left_eV_per_angstrom": 0.119, "dopants": {"Ga": {"effective_coordination_number": 4.09, "oxygen_bond_angstrom": 1.862, "share_of_its_oxygens_on_Si": 0.65, "share_of_its_oxygens_on_Hf": 0.47}, "Lu": {"effective_coordination_number": 5.09, "oxygen_bond_angstrom": 2.195, "share_of_its_oxygens_on_Si": 0.68, "share_of_its_oxygens_on_Hf": 0.32}}, "Si_O_Si_bridges": 38, "oxygens_on_one_Si": 20, "O_O_bonds": 0}, "structure_from_the_learned_potentials": {"cell_angstrom": [10.5, 10.5, 29.0], "elements": "O Si O O O O O O Si Si O O O Si O O O Si O O Si O O O Si Si O Si Si Si Si O O O O O O Si Si O Si O Si O O O O O Si Si O O O Si O O O Si O O Si O Si O O Si Si O O O O O Hf O O O Hf O O O O O O O O O Hf O Hf O O O O O O O Hf O O O O O Hf O Hf O O O Hf O Hf Hf Hf O O O Hf O Hf Hf O O O Hf Hf O Hf O Hf O O Hf O O O Hf O Hf Hf Hf O Hf O O Ga O Ga O Ga O Lu Lu O O O O O Lu Lu O Ga O O O", "tags": "11000011000111110101000110110001100010001001010111000100100101010110100021211122221122221212212211122111121222221212111121122122212211111212211111111111111111111111", "positions_angstrom": [[9.684, 9.786, 15.176], [0.86, 1.051, 9.469], [7.84, 9.416, 5.846], [8.157, 5.403, 7.635], [1.144, 0.239, 6.092], [3.814, 4.537, 5.833], [6.563, 9.104, 10.785], [6.556, 0.966, 9.952], [5.002, 1.686, 6.368], [2.759, 5.348, 6.795], [5.724, 2.92, 5.622], [1.606, 5.605, 13.343], [4.288, 9.969, 9.91], [4.955, 4.416, 11.292], [10.496, 4.673, 15.45], [8.728, 5.396, 13.104], [7.448, 3.324, 9.143], [10.47, 8.454, 14.727], [1.737, 1.59, 8.214], [1.429, 2.984, 12.952], [8.158, 5.497, 6.007], [0.932, 2.723, 5.894], [3.029, 6.828, 6.214], [9.84, 8.7, 10.41], [6.909, 9.222, 12.365], [9.995, 9.21, 8.898], [9.189, 4.913, 10.045], [0.301, 2.049, 12.18], [6.322, 9.556, 6.412], [4.019, 7.942, 6.83], [8.679, 4.283, 8.685], [5.121, 5.66, 10.24], [6.708, 7.832, 13.089], [1.177, 5.092, 6.694], [6.14, 9.698, 8.029], [0.122, 8.522, 5.849], [9.623, 1.97, 15.363], [4.744, 5.787, 8.692], [5.435, 4.437, 6.076], [9.903, 0.354, 8.947], [4.422, 0.122, 13.694], [5.652, 0.36, 5.751], [0.051, 3.935, 6.472], [3.308, 3.884, 14.684], [9.838, 3.474, 7.867], [5.154, 3.098, 10.357], [8.956, 8.503, 7.885], [1.807, 0.001, 10.315], [3.127, 9.902, 11.069], [6.125, 2.363, 9.276], [4.578, 7.365, 8.266], [5.369, 8.294, 5.998], [9.338, 4.465, 5.518], [10.295, 3.254, 16.166], [8.583, 6.984, 5.607], [2.973, 9.179, 6.739], [0.523, 2.21, 10.548], [1.333, 9.26, 6.696], [5.412, 1.902, 7.913], [9.322, 2.58, 12.499], [9.041, 8.372, 6.263], [2.913, 8.488, 11.802], [1.845, 1.586, 6.595], [6.05, 10.43, 13.283], [5.596, 4.886, 7.639], [2.482, 4.159, 13.306], [5.878, 10.011, 9.615], [3.397, 1.702, 6.185], [8.363, 9.866, 12.708], [3.217, 5.222, 8.378], [0.969, 8.95, 8.253], [6.674, 5.241, 5.378], [6.376, 7.722, 23.196], [0.968, 2.503, 19.292], [10.332, 5.984, 23.569], [1.697, 7.671, 18.279], [7.95, 9.265, 18.083], [9.019, 2.466, 20.006], [2.274, 9.48, 23.616], [5.079, 9.471, 23.566], [2.593, 4.224, 21.792], [10.373, 4.235, 21.606], [4.291, 8.437, 17.385], [3.99, 3.525, 17.341], [2.275, 5.974, 23.61], [7.848, 0.725, 21.805], [6.374, 0.723, 23.192], [7.52, 9.476, 23.622], [10.215, 4.091, 19.443], [10.379, 0.727, 21.609], [4.03, 2.435, 19.972], [10.324, 2.487, 23.56], [2.598, 0.725, 21.801], [1.237, 2.646, 16.512], [5.129, 7.717, 21.608], [7.851, 7.73, 21.812], [4.672, 4.198, 19.259], [1.409, 8.326, 15.448], [9.486, 0.38, 17.723], [5.122, 4.221, 21.6], [2.268, 2.479, 23.611], [6.781, 0.243, 18.793], [5.057, 0.725, 19.467], [9.144, 9.403, 19.917], [3.125, 1.976, 16.338], [10.381, 7.741, 21.616], [9.589, 7.883, 17.736], [7.845, 4.231, 21.799], [3.713, 5.974, 22.083], [7.516, 2.476, 23.611], [8.963, 5.98, 22.096], [1.125, 4.228, 23.189], [0.819, 6.527, 16.772], [5.128, 0.718, 21.605], [4.024, 9.44, 19.785], [5.078, 5.967, 23.561], [4.93, 7.523, 19.166], [0.762, 5.153, 18.128], [10.498, 7.853, 19.503], [2.601, 9.532, 18.001], [5.074, 2.475, 23.558], [6.939, 9.235, 16.113], [5.036, 5.853, 17.886], [1.131, 7.73, 23.199], [1.125, 0.728, 23.194], [3.924, 5.952, 20.033], [3.714, 9.475, 22.088], [7.52, 5.972, 23.62], [8.958, 2.48, 22.086], [6.791, 7.898, 18.91], [10.33, 9.488, 23.58], [3.709, 2.475, 22.082], [3.633, 0.387, 12.312], [0.349, 8.29, 13.153], [4.151, 1.262, 14.779], [7.214, 3.314, 16.987], [9.229, 3.543, 17.417], [6.371, 4.224, 23.188], [10.337, 0.927, 19.523], [8.967, 9.48, 22.1], [2.599, 7.727, 21.804], [4.3, 5.212, 16.118], [3.889, 0.757, 17.805], [9.54, 6.04, 19.985], [10.302, 5.631, 13.893], [6.401, 3.425, 18.764], [0.065, 0.578, 16.248], [2.57, 6.133, 15.986], [5.261, 8.474, 15.791], [1.209, 9.87, 19.391], [6.79, 5.948, 13.927], [2.641, 7.668, 13.712], [6.862, 1.714, 16.051], [0.45, 0.508, 12.617], [6.197, 4.579, 12.334], [6.436, 4.625, 15.699], [1.825, 0.205, 16.527], [7.781, 0.364, 14.802], [8.235, 4.028, 11.605], [3.554, 4.42, 12.087], [10.073, 9.539, 11.983], [4.09, 9.2, 14.457], [9.796, 7.02, 15.128], [5.017, 6.792, 14.976]]}, "structure_after_r2SCAN": {"cell_angstrom": [10.5, 10.5, 29.0], "elements": "O Si O O O O O O Si Si O O O Si O O O Si O O Si O O O Si Si O Si Si Si Si O O O O O O Si Si O Si O Si O O O O O Si Si O O O Si O O O Si O O Si O Si O O Si Si O O O O O Hf O O O Hf O O O O O O O O O Hf O Hf O O O O O O O Hf O O O O O Hf O Hf O O O Hf O Hf Hf Hf O O O Hf O Hf Hf O O O Hf Hf O Hf O Hf O O Hf O O O Hf O Hf Hf Hf O Hf O O Ga O Ga O Ga O Lu Lu O O O O O Lu Lu O Ga O O O", "tags": "11000011000111110101000110110001100010001001010111000100100101010110100021211122221122221212212211122111121222221212111121122122212211111212211111111111111111111111", "positions_angstrom": [[9.615, 9.84, 15.0], [0.847, 1.048, 9.447], [7.84, 9.416, 5.846], [8.157, 5.403, 7.635], [1.144, 0.239, 6.092], [3.814, 4.537, 5.833], [6.495, 9.048, 10.715], [6.551, 0.944, 9.95], [5.002, 1.686, 6.368], [2.759, 5.348, 6.795], [5.724, 2.92, 5.622], [1.51, 5.651, 13.107], [4.241, 9.991, 9.798], [4.858, 4.382, 11.252], [10.351, 4.715, 15.192], [8.606, 5.429, 12.973], [7.448, 3.324, 9.143], [10.49, 8.546, 14.668], [1.737, 1.59, 8.214], [1.201, 3.054, 12.87], [8.158, 5.497, 6.007], [0.932, 2.723, 5.894], [3.029, 6.828, 6.214], [9.834, 8.678, 10.398], [6.856, 9.223, 12.281], [9.995, 9.21, 8.898], [9.17, 4.915, 10.046], [0.158, 2.077, 12.067], [6.322, 9.556, 6.412], [4.019, 7.942, 6.83], [8.679, 4.283, 8.685], [5.107, 5.642, 10.236], [6.624, 7.871, 13.055], [1.177, 5.092, 6.694], [6.14, 9.698, 8.029], [0.122, 8.522, 5.849], [9.297, 2.071, 15.091], [4.744, 5.787, 8.692], [5.435, 4.437, 6.076], [9.903, 0.354, 8.947], [4.362, 0.181, 13.528], [5.652, 0.36, 5.751], [0.051, 3.935, 6.472], [3.122, 3.869, 14.496], [9.838, 3.474, 7.867], [5.154, 3.073, 10.338], [8.956, 8.503, 7.885], [1.744, -0.039, 10.283], [3.098, 9.872, 10.968], [6.133, 2.34, 9.27], [4.578, 7.365, 8.266], [5.369, 8.294, 5.998], [9.338, 4.465, 5.518], [10.04, 3.315, 15.885], [8.583, 6.984, 5.607], [2.973, 9.179, 6.739], [0.511, 2.242, 10.473], [1.333, 9.26, 6.696], [5.412, 1.902, 7.913], [9.136, 2.531, 12.293], [9.041, 8.372, 6.263], [2.961, 8.451, 11.697], [1.845, 1.586, 6.595], [5.987, 10.466, 13.124], [5.596, 4.886, 7.639], [2.316, 4.182, 13.126], [5.839, 10.008, 9.585], [3.397, 1.702, 6.185], [8.315, 9.853, 12.596], [3.217, 5.222, 8.378], [0.969, 8.95, 8.253], [6.674, 5.241, 5.378], [6.126, 7.653, 22.876], [0.763, 2.43, 19.016], [10.082, 5.914, 23.25], [1.561, 7.526, 18.101], [7.738, 9.197, 17.854], [8.795, 2.417, 19.674], [2.024, 9.411, 23.297], [4.829, 9.402, 23.246], [2.342, 4.155, 21.473], [10.123, 4.166, 21.286], [4.114, 8.375, 17.078], [3.704, 3.518, 17.104], [2.025, 5.905, 23.291], [7.598, 0.656, 21.485], [6.124, 0.654, 22.873], [7.27, 9.407, 23.303], [10.014, 4.034, 19.149], [10.129, 0.658, 21.289], [3.769, 2.356, 19.662], [10.074, 2.418, 23.24], [2.348, 0.656, 21.482], [0.932, 2.587, 16.223], [4.879, 7.648, 21.288], [7.601, 7.66, 21.492], [4.42, 4.133, 19.006], [1.363, 8.409, 15.533], [9.229, 0.423, 17.412], [4.872, 4.152, 21.28], [2.018, 2.41, 23.292], [6.521, 0.142, 18.521], [4.773, 0.636, 19.14], [8.937, 9.36, 19.618], [2.916, 1.975, 16.056], [10.131, 7.672, 21.297], [9.426, 7.826, 17.465], [7.595, 4.162, 21.48], [3.462, 5.905, 21.763], [7.265, 2.407, 23.291], [8.713, 5.91, 21.776], [0.875, 4.159, 22.87], [0.688, 6.438, 16.574], [4.878, 0.649, 21.285], [3.762, 9.364, 19.462], [4.827, 5.898, 23.242], [4.69, 7.484, 18.904], [0.662, 5.004, 17.849], [10.327, 7.814, 19.213], [2.341, 9.419, 17.494], [4.823, 2.406, 23.239], [6.83, 9.182, 15.88], [4.848, 5.802, 17.64], [0.88, 7.66, 22.88], [0.875, 0.659, 22.874], [3.658, 5.9, 19.728], [3.464, 9.406, 21.768], [7.27, 5.903, 23.301], [8.708, 2.411, 21.766], [6.565, 7.815, 18.611], [10.08, 9.418, 23.26], [3.459, 2.406, 21.762], [3.573, 0.418, 12.15], [0.485, 8.416, 13.122], [4.059, 1.355, 14.552], [7.004, 3.257, 16.772], [9.005, 3.618, 17.148], [6.12, 4.155, 22.868], [10.126, 0.873, 19.215], [8.717, 9.411, 21.78], [2.349, 7.658, 21.485], [4.126, 5.183, 15.896], [3.659, 0.674, 17.453], [9.336, 5.976, 19.655], [10.223, 5.726, 13.652], [6.145, 3.345, 18.505], [-0.108, 0.747, 16.014], [2.412, 6.144, 15.677], [5.165, 8.457, 15.557], [0.976, 9.825, 18.902], [6.694, 5.962, 13.85], [2.639, 7.661, 13.634], [6.605, 1.669, 15.851], [0.362, 0.567, 12.554], [6.034, 4.558, 12.352], [6.228, 4.608, 15.516], [1.651, 0.278, 16.129], [7.687, 0.393, 14.653], [8.06, 4.037, 11.514], [3.399, 4.348, 11.905], [10.059, 9.564, 11.942], [4.001, 9.278, 14.303], [9.796, 7.088, 14.908], [4.791, 6.787, 14.696]]}, "run_times": ["melt and quench of 2 cells with the learned potential PET-MAD, 64 runs (164 atoms): 2,019 to 6,539 s each on 4 vCPUs (AMD EPYC, Intel Xeon).", "r²SCAN relaxation, 128 runs (164 atoms): 152 to 1,283 s each on 16 vCPUs (AMD EPYC, Intel Xeon).", "HSE06 single point, 3 runs (164 atoms): 629 to 732 s each on 16 vCPUs (AMD EPYC)."]}